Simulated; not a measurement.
{"series": "A surface atom desorbs with its end groups (the earlier steps: 1 × Cl₂ on one cation; what leaves with it: Cl)", "what_changes": "the surface and its site", "about": "These values are gathered from the members' own records, and the series may have further members that aren't given here. A pair of members is compared in the methods that have both. The methods disagree on it if two put it in opposite orders, each by more than any stated margin, and it's otherwise too close to tell if one is within that margin. Signs are counted likewise. A percentage is null where the mean size is within the margin. Agreement between methods doesn't show that they're right.", "quantities": [{"quantity": "the largest rise on the whole way from the reactants to the products, any desorption included, in eV", "methods_and_checks": ["Plane-wave PAW DFT on slabs in VASP 6.6.1, with no zero-point terms. A learned potential proposed the structures, r²SCAN+rVV10 converged them, and any other method is a single point on those. This sort of step hasn't been checked against measurements. Where 17 saddles from the same search were set against experiments, mostly for small molecules on silicon and metals, r²SCAN+rVV10's energy from the gas was off by 0.38 eV on average (70% of their mean size), and too low in 16. These checks, and any counts of repeated searches, are from calculations in our DFT code, another code. The quickest 26 of 28 steps that were searched afresh in both codes had the same sort of outcome, though in one a search found only a part of the path. Their r²SCAN+rVV10 barriers and other energies differed by a mean 0.018 eV (under 2%), and by at most 0.05 eV but for two reaction energies (0.13 and 0.28 eV), whose searches probably found different products. The other 2 weren't compared. RPBE has no dispersion term, so can put a state that dispersion binds, as it does a large adsorbed molecule, far too high. The methods' agreement is therefore also counted without it."], "members": [{"member": "bare GaAs(110); Ga", "note": "Its own record lists a doubt.", "r²SCAN+rVV10": 2.73, "HSE06-D3(BJ)": 2.9, "rev-vdW-DF2": 2.11, "RPBE": 2.0}, {"member": "bare GaN(10-10); Ga", "note": "Its own record lists a doubt.", "r²SCAN+rVV10": 6.48, "HSE06-D3(BJ)": 7.04, "rev-vdW-DF2": 5.72, "RPBE": 4.68}], "agreement": {"margin": 0.03, "all methods but RPBE": {"on_each_member's_sign": {"agree": 2, "disagree": 0}, "on_each_pair's_order": {"agree": 1, "disagree": 0}}, "all methods": {"on_each_member's_sign": {"agree": 2, "disagree": 0}, "on_each_pair's_order": {"agree": 1, "disagree": 0}}, "HSE06-D3(BJ) against r²SCAN+rVV10": {"on_each_member's_sign": {"agree": 2, "disagree": 0}, "on_each_pair's_order": {"agree": 1, "disagree": 0}, "mean_difference": 0.365, "mean_absolute_difference_as_percent_of_the_mean_size": 7.9, "mean_absolute_difference_in_changes_between_members_as_percent_of_their_mean_size": 10.4}, "rev-vdW-DF2 against r²SCAN+rVV10": {"on_each_member's_sign": {"agree": 2, "disagree": 0}, "on_each_pair's_order": {"agree": 1, "disagree": 0}, "mean_difference": -0.69, "mean_absolute_difference_as_percent_of_the_mean_size": 15.0, "mean_absolute_difference_in_changes_between_members_as_percent_of_their_mean_size": 3.7}, "RPBE against r²SCAN+rVV10": {"on_each_member's_sign": {"agree": 2, "disagree": 0}, "on_each_pair's_order": {"agree": 1, "disagree": 0}, "mean_difference": -1.27, "mean_absolute_difference_as_percent_of_the_mean_size": 27.5, "mean_absolute_difference_in_changes_between_members_as_percent_of_their_mean_size": 28.5}}}, {"quantity": "the reaction energy, in eV", "methods_and_checks": ["Plane-wave PAW DFT on slabs in VASP 6.6.1, with no zero-point terms. A learned potential proposed the structures, r²SCAN+rVV10 converged them, and any other method is a single point on those. This sort of step hasn't been checked against measurements. Where 17 saddles from the same search were set against experiments, mostly for small molecules on silicon and metals, r²SCAN+rVV10's energy from the gas was off by 0.38 eV on average (70% of their mean size), and too low in 16. These checks, and any counts of repeated searches, are from calculations in our DFT code, another code. The quickest 26 of 28 steps that were searched afresh in both codes had the same sort of outcome, though in one a search found only a part of the path. Their r²SCAN+rVV10 barriers and other energies differed by a mean 0.018 eV (under 2%), and by at most 0.05 eV but for two reaction energies (0.13 and 0.28 eV), whose searches probably found different products. The other 2 weren't compared. RPBE has no dispersion term, so can put a state that dispersion binds, as it does a large adsorbed molecule, far too high. The methods' agreement is therefore also counted without it."], "members": [{"member": "bare GaAs(110); Ga", "note": "Its own record lists a doubt.", "r²SCAN+rVV10": 2.73, "HSE06-D3(BJ)": 2.9, "rev-vdW-DF2": 2.03, "RPBE": 1.35}, {"member": "bare GaN(10-10); Ga", "note": "Its own record lists a doubt.", "r²SCAN+rVV10": 6.48, "HSE06-D3(BJ)": 7.04, "rev-vdW-DF2": 5.72, "RPBE": 4.68}], "agreement": {"margin": 0.03, "all methods but RPBE": {"on_each_member's_sign": {"agree": 2, "disagree": 0}, "on_each_pair's_order": {"agree": 1, "disagree": 0}}, "all methods": {"on_each_member's_sign": {"agree": 2, "disagree": 0}, "on_each_pair's_order": {"agree": 1, "disagree": 0}}, "HSE06-D3(BJ) against r²SCAN+rVV10": {"on_each_member's_sign": {"agree": 2, "disagree": 0}, "on_each_pair's_order": {"agree": 1, "disagree": 0}, "mean_difference": 0.365, "mean_absolute_difference_as_percent_of_the_mean_size": 7.9, "mean_absolute_difference_in_changes_between_members_as_percent_of_their_mean_size": 10.4}, "rev-vdW-DF2 against r²SCAN+rVV10": {"on_each_member's_sign": {"agree": 2, "disagree": 0}, "on_each_pair's_order": {"agree": 1, "disagree": 0}, "mean_difference": -0.73, "mean_absolute_difference_as_percent_of_the_mean_size": 15.9, "mean_absolute_difference_in_changes_between_members_as_percent_of_their_mean_size": 1.6}, "RPBE against r²SCAN+rVV10": {"on_each_member's_sign": {"agree": 2, "disagree": 0}, "on_each_pair's_order": {"agree": 1, "disagree": 0}, "mean_difference": -1.59, "mean_absolute_difference_as_percent_of_the_mean_size": 34.5, "mean_absolute_difference_in_changes_between_members_as_percent_of_their_mean_size": 11.2}}}]}